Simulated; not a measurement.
{"formula": "CaGe3Se4", "space_group": "Pm", "property": "elastic stiffness", "method": {"name": "r²SCAN, from the stresses under strains of about 1% with the atoms relaxed, at 0 K", "program": "dft", "known_error": "In our tests of r²SCAN on semiconductors and insulators without moments, the bulk modulus was typically 6% from the measured one (167 crystals), and the shear modulus 4%, mostly too high (57)."}, "notes": ["The constants are the independent ones, in Voigt's notation, with x along a and y in the plane of a and b.", "The first three moduli are a polycrystal's, as Hill's means of Reuss's and Voigt's bounds, and they give the sound speeds and the Debye temperature. The hydrostatic bulk modulus is a single crystal's, in the limit of zero pressure. The minimum conductivity is Cahill's estimate of what vibrations alone would carry in the same solid fully disordered, at high temperature, and isn't the crystal's.", "An elastically stable crystal can still have unstable vibrations."], "caution": "Some of these results are doubtful; see the notes after them.", "structure": {"cell": {"a": 4.253, "b": 3.983, "c": 11.694, "beta": 91.4}, "sites": [["Ca", "1a", 0, 0, 0], ["Ge", "1a", 0.0261, 0, 0.5026], ["Ge", "1b", 0.48, 0.5, 0.2362], ["Ge", "1b", 0.5051, 0.5, 0.734], ["Se", "1a", 0.083, 0, 0.2521], ["Se", "1a", 0.91, 0, 0.7411], ["Se", "1b", 0.4238, 0.5, 0.5156], ["Se", "1b", 0.4975, 0.5, 0.0136]], "relaxed_in": "r²SCAN", "starting_structure": "a calculated one, made by putting other elements into a structure from the Materials Project or the Crystallography Open Database and relaxing it with the learned potential PET-OMat"}, "values": {"bulk_modulus_GPa": 36.8, "shear_modulus_GPa": 19.8, "young_modulus_GPa": 50.3, "poisson_ratio": 0.27, "elastically_stable": true, "elastic_constants_GPa": {"C11": 53.5, "C12": 36.9, "C13": 6.3, "C22": 93.1, "C23": 10.2, "C33": 93.0, "C44": 11.8, "C55": 8.0, "C66": 40.9, "C15": 5.1, "C25": 2.1, "C35": -3.7, "C46": 1.0}, "density_g_per_cm3": 4.81, "hydrostatic_bulk_modulus_GPa": 35.2, "bulk_modulus_bounds_GPa": [35.2, 38.5], "shear_modulus_bounds_GPa": [14.9, 24.6], "universal_anisotropy_index": 3.3, "bulk_over_shear_modulus": 1.86, "young_moduli_along_x_y_z_GPa": [36.4, 67.1, 89.4], "linear_compressibilities_along_x_y_z_per_TPa": [15.8, 3.66, 9.01], "longitudinal_sound_speed_km_per_s": 3.62, "transverse_sound_speed_km_per_s": 2.03, "mean_sound_speed_km_per_s": 2.26, "debye_temperature_K": 230, "minimum_lattice_thermal_conductivity_W_per_m_K": 0.5}, "ground_state": {"method": "r²SCAN", "program": "dft", "energy_above_hull_meV_per_atom": 72, "magnetic_order": "none"}, "notes_on_the_results": {"notes": ["The crystal is so anisotropic that its polycrystal's shear modulus, and what follows from that, is only a rough guide.", "The remaining notes are on the crystal's structure and ground state.", "At its size, the gap in r²SCAN is typically 20 to 40% too narrow, by our tests, and can be under half the real one."]}, "run_times": {"this_property": ["r²SCAN relaxation in a fixed cell for the elastic constants, 9 runs (8 atoms, 100 k-points): from 11 s (7 steps) to 67 s (5 steps) on 16 vCPUs, summing to 4.1 min."]}}